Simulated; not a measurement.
{"material": "rutile TiO₂ with 1 Te for Ti in 16 formula units, stress-free", "wanted": "its energy against competing phases", "series": ["rutile TiO₂ with 1 M for Ti in 16 formula units, stress-free: M changes", "rutile TiO₂ with n times 1 Te for Ti, in the lowest arrangement found, stress-free: the share changes", "rutile TiO₂ with n times 1 Te for Ti, with its cations in a quasi-random order, stress-free: the share changes"], "method": "Plane-wave PAW DFT in VASP 6.6.1 (a patched build, r10), at 0 K and without spin, in a neutral periodic cell, Ti₁₅TeO₃₂. It has a cutoff of 600 eV, mostly the GW potentials, a correction for Pulay stress, and 8 k-points, moved a quarter of a step off Γ. The learned potential PET-MAD searched for distortions from 34 shaken starts, and PBEsol relaxed its lowest minimum. Each functional relaxed the atoms and the lattice itself, and went on downhill wherever a vibration at Γ was unstable, alone or with a strain, whose stiffness was taken from the learned potential. So only distortions with this cell's period were tried. Each other phase has its own search and relaxations, in a cell and on a k-mesh of its own. The α-PbO₂-type and brookite cells had no test of their vibrations in DFT. HSE06's energies are for the r²SCAN+rVV10 structures, as PBEsol's on a fine k-mesh plus the hybrid's change from it on a coarse one.", "definitions": "A formula unit is that of the undoped host, TiO₂, with its share of any added or missing atoms. Energies have no zero-point or thermal part, and no surfaces. A cell's framework is the bonds of the cations on Ti's sites, up to 1.3 times each one's mean length. The cell counts as its phase while it keeps most of the ideal framework's bonds, gains few others, and keeps roughly its shape, so it may be tilted, distorted, or rebuilt around a dopant. Coordinations are Hoppe's effective ones.", "known_errors": ["Against measurements, where the first method is judged by marks that were set beforehand.", "The enthalpy from undoped rutile to anatase, brookite and α-PbO₂-type TiO₂, in r²SCAN+rVV10, PBEsol, the LDA and HSE06: 3 changes are off by 169%, 287%, 240% and 305% of their mean size (mark 50%); the sign is right in 0, 0, 0 and 0 of 3 (mark 100%). That misses.", "Every method here puts undoped anatase, brookite and α-PbO₂-type TiO₂ below rutile, though all three are measured to lie above it.", "In four cases, finer k-meshes moved these energies by up to 1.5 meV per formula unit (6% of that difference), and HSE06's by up to 4 meV (1% of that one).", "A doped cell is one arrangement, and not an average over them. So the arrangement, and the cell's shape, can decide the sign of a change, and of a trend with the share.", "The learned potential slightly favours polar forms. Of the first 135 cells that were searched again from another seed, two ended lower, by 1 and 4 meV per formula unit. "], "the anatase phase's energy over the rutile one's, in meV per formula unit": {"r²SCAN+rVV10": 26.0, "PBEsol": -35.5, "LDA": -5.1, "HSE06": -66.0, "methods_agree_on_the_sign": "no"}, "the α-PbO₂-type phase's energy over the rutile one's, in meV per formula unit": {"r²SCAN+rVV10": -26.7, "PBEsol": -22.5, "LDA": -28.5, "HSE06": -11.3, "methods_agree_on_the_sign": "yes"}, "the brookite phase's energy over the rutile one's, in meV per formula unit": {"r²SCAN+rVV10": -12.3, "PBEsol": -34.5, "LDA": -23.2, "HSE06": -45.4, "methods_agree_on_the_sign": "yes"}, "changes": {"from": "rutile TiO₂, stress-free", "the anatase phase's energy over the rutile one's, in meV per formula unit": {"r²SCAN+rVV10": 30.3, "PBEsol": 27.3, "LDA": 29.5, "HSE06": 25.3, "methods_agree_on_the_sign": "yes"}, "the α-PbO₂-type phase's energy over the rutile one's, in meV per formula unit": {"r²SCAN+rVV10": -0.1, "PBEsol": -0.1, "LDA": 0.0, "HSE06": -5.1, "methods_agree_on_the_sign": "too close to tell"}, "the brookite phase's energy over the rutile one's, in meV per formula unit": {"r²SCAN+rVV10": 3.4, "PBEsol": 6.8, "LDA": 8.2, "HSE06": -4.6, "methods_agree_on_the_sign": "no"}}, "each_phase_in_r²SCAN+rVV10": {"rutile": {"space_group": "Fmm2", "a_b_c_A": [4.602, 4.602, 2.981], "volume_per_formula_unit_A3": 31.57, "mean_bond_A_and_coordination": {"Ti": [1.957, 5.9], "Te": [2.071, 5.7]}, "framework's_bonds": {"ideal": 96, "lost": 0, "new": 0}, "largest_shift_from_an_ideal_site_A": 0.29, "HSE06_gap_eV": 2.19}, "anatase": {"space_group": "C2", "a_b_c_A": [3.797, 3.797, 9.619], "volume_per_formula_unit_A3": 34.67, "mean_bond_A_and_coordination": {"Ti": [1.949, 5.9], "Te": [2.066, 5.8]}, "framework's_bonds": {"ideal": 96, "lost": 0, "new": 0}, "largest_shift_from_an_ideal_site_A": 0.22, "HSE06_gap_eV": 1.68}, "α-PbO₂-type": {"space_group": "C2", "a_b_c_A": [4.579, 5.512, 4.923], "volume_per_formula_unit_A3": 31.06, "mean_bond_A_and_coordination": {"Ti": [1.943, 5.5], "Te": [2.089, 5.8]}, "framework's_bonds": {"ideal": 96, "lost": 0, "new": 0}, "largest_shift_from_an_ideal_site_A": 0.25, "HSE06_gap_eV": 2.57}, "brookite": {"space_group": "P1", "a_b_c_A": [9.225, 5.457, 5.189], "volume_per_formula_unit_A3": 32.65, "mean_bond_A_and_coordination": {"Ti": [1.947, 5.8], "Te": [2.056, 5.3]}, "framework's_bonds": {"ideal": 96, "lost": 0, "new": 0}, "largest_shift_from_an_ideal_site_A": 0.43, "HSE06_gap_eV": 2.53}}, "run_times": ["a search with the learned potential PET-MAD, 4 runs (48 atoms): 131 to 196 s each on 16 vCPUs (AMD EPYC, Intel Xeon).", "PBEsol relaxation in VASP, 10 runs (48 atoms): 172 to 1,373 s each on 32 vCPUs (AMD EPYC, Intel Xeon).", "PBEsol forces on displaced atoms in VASP, 16 runs (48 atoms): 1,153 to 3,132 s each on 32 vCPUs (AMD EPYC, Intel Xeon).", "r²SCAN+rVV10 relaxation in VASP, 11 runs (48 atoms): 551 to 2,164 s each on 32 vCPUs (AMD EPYC, Intel Xeon).", "PBEsol permittivity and Born charges by perturbation theory in VASP, 3 runs (48 atoms): 2,344 to 4,716 s each on 32 vCPUs (AMD EPYC).", "r²SCAN+rVV10 forces on displaced atoms in VASP, 20 runs (48 atoms): 796 to 2,192 s each on 32 vCPUs (AMD EPYC, Intel Xeon).", "r²SCAN+rVV10 relaxation under constant forces in VASP, 3 runs (48 atoms): 1,871 to 2,790 s each on 32 vCPUs (AMD EPYC).", "r²SCAN+rVV10 levels on a fine mesh in VASP (48 atoms): 974 s on 32 vCPUs (Intel Xeon).", "PBEsol relaxation under constant forces in VASP, 5 runs (48 atoms): 409 to 1,235 s each on 32 vCPUs (AMD EPYC, Intel Xeon).", "PBEsol levels on a fine mesh in VASP, 5 runs (48 atoms): 664 to 1,363 s each on 32 vCPUs (AMD EPYC, Intel Xeon).", "LDA relaxation in VASP, 5 runs (48 atoms): 157 to 1,236 s each on 32 vCPUs (AMD EPYC, Intel Xeon).", "LDA forces on displaced atoms in VASP, 5 runs (48 atoms): 252 to 1,331 s each on 32 vCPUs (AMD EPYC, Intel Xeon).", "LDA permittivity and Born charges by perturbation theory in VASP (48 atoms): 2,377 s on 32 vCPUs (AMD EPYC).", "LDA relaxation under constant forces in VASP, 2 runs (48 atoms): 624 to 1,243 s each on 32 vCPUs (AMD EPYC).", "LDA levels on a fine mesh in VASP (48 atoms): 868 s on 32 vCPUs (Intel Xeon).", "HSE06 single point in VASP, 4 runs (48 atoms): 1,868 to 3,667 s each on 32 vCPUs (AMD EPYC).", "dielectric-dependent hybrid single point in VASP (48 atoms): 1,989 s on 32 vCPUs (AMD EPYC)."]}